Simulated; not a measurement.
{"formula": "ScVIr2Sb2", "space_group": "Pmn2_1", "property": "magnetic ground state among collinear orders", "method": {"name": "r²SCAN", "program": "dft", "known_error": "On insulators without a U in our tests, it told rightly whether a magnet has a net moment or is an antiferromagnet in 124 of 135, missed measured ordered moments by 0.4 μB on average, and gave an order to 9 of 22 that really have none. Its competing phases and elements may have used any of our builds. Put on one zero, their energies agreed within 0.13 meV per atom in nine of ten, but about one magnetic run in fifty ended in another state."}, "notes": ["The values leave out spin–orbit coupling."], "caution": "Some of these results are doubtful; see the notes after them.", "values": {"magnetic_order": "none", "kind_of_order_is_decided_in_this_method": true, "net_moment_μB_per_formula_unit": 0.0}, "structure": {"cell": {"a": 4.385, "b": 8.698, "c": 6.157}, "sites": [["Sc", "2a", 0, 0.1258, 0], ["V", "2a", 0, 0.6212, 0.0227], ["Ir", "2a", 0, 0.3887, 0.2795], ["Ir", "2a", 0, 0.8547, 0.2392], ["Sb", "2a", 0, 0.1217, 0.4952], ["Sb", "2a", 0, 0.6285, 0.531]], "relaxed_in": "r²SCAN", "starting_structure": "a calculated one from the Open Quantum Materials Database"}, "ground_state": {"method": "r²SCAN", "program": "dft", "energy_above_hull_meV_per_atom": 0}, "notes_on_the_results": {"notes": ["No moments survive from a start with parallel spins.", "In r²SCAN, a gap as narrow as this crystal's is often half the real one, or less."]}}